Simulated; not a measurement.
{"formula": "BiInS2", "space_group": "R-3m", "property": "plasma frequency and Fermi velocity", "method": {"name": "r²SCAN+rVV10", "program": "The DFT code and BoltzTraP2 26.3.1", "known_error": "In our tests on 28 metals, its plasma frequencies missed the measured ones by 13% in the median and were mostly too high, most of all in the magnets Fe and FeSn, at 1.7 and 2.6 times the measured."}, "notes": ["The remaining notes are on the crystal's structure and ground state.", "The ground state's two gaps alone don't show whether spin–orbit coupling has inverted the bands."], "caution": "Some of these results are doubtful; see the notes after them.", "values": {"plasma_frequency_eV": null, "rms_fermi_velocity_1e5_m_per_s": null, "resistivity_times_mean_free_path_1e-16_ohm_m2": null}, "structure": {"cell": {"a": 4.097, "c": 21.12}, "sites": [["Bi", "3a", 0, 0, 0], ["In", "3b", 0, 0, 0.5], ["S", "6c", 0, 0, 0.2576]], "relaxed_in": "r²SCAN+rVV10", "starting_structure": "a calculated one from the Alexandria database"}, "ground_state": {"method": "r²SCAN+rVV10", "program": "dft", "energy_above_hull_meV_per_atom": 166, "magnetic_order": "none"}, "notes_on_the_results": {"notes": ["The sums over the Fermi surface are at 300 K, without spin–orbit coupling. The plasma frequency is Drude's, unscreened. All electrons are taken to have one mean free path λ, which isn't calculated. Correlations that make electrons heavier are left out. The figures below failed a check, so they are only a guide, and aren't given as values.", "The plasma frequency is 0.51 eV in the ab plane and 0.44 along c, with a root mean square of 0.49. The root-mean-square velocity is 5.01 × 10⁵ m/s. On their own k-mesh, these sums have 0.009 states per eV and atom at the Fermi level.", "The resistivity times λ is 1000 × 10⁻¹⁶ Ω m² in the ab plane and 1300 along c, with a harmonic mean of 1100. A product of over 999 isn't given as a value, since it is only rough, and the k-mesh's noise can make it far too low.", "With under 0.02 states per eV and atom at the Fermi level the sums are unsure, since the k-meshes may miss or misjudge such small pockets of carriers.", "These figures aren't settled: between the two densest k-meshes that were used, the lowest, the middle and the highest plasma frequency differ by 0.04, 0.06 and 0.06 eV, and their root mean square by 11%.", "These figures fail our check of the slopes at some points, where the interpolated ones are about 6% too shallow.", "The remaining notes are on the crystal's structure and ground state.", "Another structure of this formula, one from Alexandria in space group P2_1/m, lies 136 meV per atom below the crystal.", "The ground state's bands, in r²SCAN+rVV10, touch or overlap only slightly, and that functional can close a real gap."]}, "run_times": {"this_property": ["r²SCAN+rVV10 single point with band energies, 7 runs (4 atoms, 256 k-points): from 6 s (bands at 320 k-points) to 14 s (bands at 213 k-points) on 4 vCPUs, summing to 65 s.", "r²SCAN+rVV10 single point with band energies, 8 runs (4 atoms, 256 k-points): from 6 s (bands at 512 k-points) to 15 s (bands at 3,137 k-points) on 16 vCPUs, summing to 96 s.", "BoltzTraP2, band interpolation and Boltzmann transport, 4 runs (4 atoms, 2 bands): from 3 s (98 irreducible k-points) to 13 s (1,513 irreducible k-points) on 4 vCPUs (AMD EPYC), summing to 25 s.", "BoltzTraP2, band interpolation and Boltzmann transport, 2 runs (4 atoms, 2 bands): 74 s (4,336 irreducible k-points) and 9.4 min (12,546 irreducible k-points) on 32 vCPUs.", "Together these used 6.2 vCPU-hours."]}}